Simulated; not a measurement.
{"material": "Fd-3m ScNi₂(100) on I4/mmm Y₂BiO₂(001)", "family": "joints between two conductors", "design": {"substrate": "Y2BiO2", "film": "ScNi2", "fit": 1}, "method": "One abrupt interface between two stoichiometric slabs in vacuum, at 0 K, with the film strained to the substrate. Each crystal was relaxed beforehand in r²SCAN+rVV10 in VASP. The learned potential PET-MAD ranked its faces and endings, and with D3 chose the arrangement, and but for a ferromagnet set the film's thinning and inner displacements and each slab's far face, which DFT holds as they are. r²SCAN+rVV10 in our DFT code (PAW, 480 eV, dipole correction) relaxed up to 6 Å on each side of the interface, and the same atoms of each slab alone, for up to three pairs of endings. The values are those of the pair with the highest work of separation less what its two cuts cost in the potential.", "check_against_measurements": {"summary": "The works were compared with published values for 30 pairs. The 6 pairs of solid elements, whose values rest on estimated surface energies, were 0.27 J/m² off (root mean square), but the 24 of a metal on a carbide, nitride or boride, mostly measured as liquid drops and then raised by 28% (the median by which the solid metals' calculated surface energies exceed their liquids' measured surface tensions), were 1.3 J/m² too high on average, and their differences hardly beat predicting none (1.15 against 1.26 J/m²). The work functions of 41 faces, nearly all of elements, were 0.31 eV off, and 0.11 eV too low on average. Works between other compounds, and the distance, are unchecked. About a fifth of the library was added after this comparison: most of its magnets, ordered alloys and semimetals, every crystal of over 24 atoms, and those with Pr, Nd or a noble gas.", "properties": {"work of separation": {"bar": "missed, with an error in a change of 1.18 J/m², against a bar of 0.45 and 1.44 for predicting no change", "least_change_taken_as_resolved": "1.45 J/m²"}, "contact potential": {"bar": "missed, with an error in a change of 0.41 eV, against a bar of 0.30 and 0.82 for predicting no change", "least_change_taken_as_resolved": "0.45 eV"}}}, "warnings": ["Nothing tests whether the two crystals would react, or whether this interface could be grown. Other faces, endings or oxygen contents can give very different values."], "caution": "Some of these results are doubtful; see the notes after them.", "substrate": {"formula": "Y2BiO2", "space_group": "I4/mmm", "lattice_lengths_A": [3.855, 3.855, 13.401], "face": "(001)", "cells_in_the_ending": 1, "outer_planes_before_relaxing": "Bi, Y at 2.2 Å", "bare_work_function_eV": 4.75}, "film": {"formula": "ScNi2", "space_group": "Fd-3m", "lattice_lengths_A": [6.838, 6.838, 6.838], "face": "(100)", "cells_in_the_ending": 1, "outer_planes_before_relaxing": "Sc, Ni₂ at 0.9 Å, Sc at 1.7 Å, Ni₂ at 2.6 Å", "bare_work_function_eV": 3.35}, "fit": "5 cells of ScNi₂(100) on 8 of Y₂BiO₂(001), with [031] along [1-10], in 118.9 Å² and 185 atoms; the film is strained by +0.9% and +0.9% in the plane and −0.8% along its normal", "values": {"work_of_separation_J_per_m2": 2.48, "shortest_distance_across_A": 2.54, "contact_potential_eV": -1.4}, "standard_errors": {}, "definitions": {"work_of_separation_J_per_m2": "The energy to part the interface into two relaxed slabs, with the film still strained.", "shortest_distance_across_A": "The shortest distance between an atom of the substrate and one of the film.", "contact_potential_eV": "The film's work function less the substrate's, on the bare faces that join."}, "search": ["the learned potential PET-MAD, with D3's dispersion, relaxed 48 placings of 6 pairs of endings, and has a work of separation of 2.65 J/m² for this one", "Y₂BiO₂ ends, before relaxing and in one cell of its face, in Bi, Y at 2.2 Å", "ScNi₂ ends, before relaxing and in one cell of its face, in Sc, Ni₂ at 0.9 Å, Sc at 1.7 Å, Ni₂ at 2.6 Å"], "other_endings": ["in the same DFT with ScNi₂ ending in Ni₂, Sc at 0.9 Å, Ni₂ at 1.7 Å, Sc at 2.6 Å, which ranks 0.13 J/m² behind: contact potential −0.44 eV and work of separation 2.34 J/m²", "in the same DFT with ScNi₂ ending in Ni, Sc at 0.9 Å, Ni₂ at 1.7 Å, Sc at 2.6 Å, which ranks 0.15 J/m² behind: contact potential −0.87 eV and work of separation 2.54 J/m²"], "bonding": "shortest distance across 2.54 Å (Ni–Bi, the film's atom first); contacts within 1.17 times their covalent radii and 0.7 Å of both atoms' shortest: Ni–Bi 12.6 per nm² at 2.54–2.98 Å, Sc–Bi 15.1 per nm² at 2.88–3.40 Å", "structure": {"cell_A": [[7.71, 7.71, 0.0], [-7.71, 7.71, 0.0], [0.0, 0.0, 38.4]], "symbols": "Y O O Y Bi Y O O Y Bi Y O O Y Bi Y O O Y Bi Y O O Y Bi Y O O Y Bi Y O O Y Bi Y O O Y Bi Y O O Y Bi Y O O Y Bi Y O O Y Bi Y O O Y Bi Y O O Y Bi Y O O Y Bi Y O O Y Bi Y O O Y Bi Ni Ni Sc Ni Ni Sc Ni Ni Sc Ni Ni Sc Ni Ni Sc Ni Ni Sc Ni Ni Sc Ni Ni Sc Ni Ni Sc Ni Ni Sc Ni Ni Sc Ni Ni Sc Ni Ni Sc Ni Ni Sc Ni Ni Sc Ni Ni Sc Ni Ni Sc Ni Ni Sc Ni Ni Sc Ni Ni Sc Ni Ni Sc Ni Ni Sc Ni Ni Sc Ni Ni Sc Ni Ni Sc Ni Ni Sc Ni Ni Sc Ni Ni Sc Ni Ni Sc Ni Ni Sc Ni Ni Sc Ni Ni Sc Ni Ni Sc Ni Ni Sc Ni Ni Sc", "substrate_atoms": 80, "positions_from_the_learned_potential_A": [[-1.93, 5.79, 7.58], [-1.93, 7.71, 8.56], [-0.0, 5.79, 8.55], [-0.0, 7.71, 9.78], [-1.93, 5.78, 11.84], [-0.0, 7.7, 13.98], [-0.01, 5.78, 15.12], [-1.92, 7.71, 15.15], [-1.93, 5.78, 16.21], [3.29, 11.57, 18.49], [-1.93, 9.64, 7.58], [-1.93, 11.57, 8.56], [-0.0, 9.64, 8.55], [-0.0, 11.57, 9.78], [-1.93, 9.64, 11.84], [0.0, 11.56, 13.93], [0.02, 9.64, 15.09], [-1.92, 11.55, 15.09], [-1.87, 9.64, 16.18], [-4.09, 7.41, 18.62], [1.92, 1.93, 7.58], [1.93, 3.86, 8.56], [-3.86, 9.64, 8.55], [3.85, 3.86, 9.78], [1.93, 1.93, 11.84], [-3.87, 11.53, 13.98], [-3.85, 9.64, 15.19], [1.94, 3.83, 15.17], [1.93, 1.93, 16.29], [-0.95, 0.99, 18.89], [1.92, 5.79, 7.58], [1.93, 7.71, 8.56], [3.85, 5.79, 8.55], [3.85, 7.71, 9.78], [1.93, 5.78, 11.84], [3.84, 7.73, 13.93], [3.85, 5.77, 15.01], [1.94, 7.72, 15.09], [1.94, 5.8, 16.14], [-0.04, 3.99, 18.6], [1.92, 9.64, 7.58], [1.93, 11.57, 8.56], [3.85, 9.64, 8.55], [3.85, 11.57, 9.78], [1.93, 9.64, 11.84], [-3.86, 3.88, 13.95], [3.82, 9.65, 15.09], [1.91, 11.57, 15.06], [1.92, 9.65, 16.18], [0.59, 7.62, 18.54], [-5.79, 5.79, 7.58], [-5.78, 7.71, 8.56], [-3.86, 5.79, 8.55], [-3.86, 7.71, 9.78], [1.93, 13.49, 11.84], [-3.86, 7.74, 14.01], [-3.85, 5.8, 15.1], [-5.8, 7.76, 15.15], [1.91, 13.49, 16.12], [-0.03, 12.38, 18.42], [5.78, 5.79, 7.58], [5.78, 7.71, 8.56], [-0.0, 13.5, 8.55], [7.71, 7.71, 9.78], [5.78, 5.78, 11.84], [0.01, 0.06, 13.96], [0.01, 13.53, 15.0], [5.77, 7.75, 15.08], [5.79, 5.8, 16.05], [-3.26, 10.38, 18.88], [-1.93, 1.93, 7.58], [-1.93, 3.86, 8.56], [-0.0, 1.93, 8.55], [-0.0, 3.86, 9.78], [5.78, 9.64, 11.84], [0.01, 3.85, 14.01], [0.0, 1.95, 15.18], [-1.94, 3.88, 15.11], [5.74, 9.67, 16.14], [3.96, 6.45, 18.54], [1.32, 4.52, 30.82], [-0.89, 5.25, 30.81], [-0.56, 2.57, 30.26], [4.45, 9.9, 29.26], [-2.49, 4.5, 29.26], [0.21, 4.89, 28.49], [-1.71, 2.96, 27.63], [0.58, 2.19, 27.62], [-2.11, 5.66, 26.8], [-0.18, 3.73, 25.94], [-0.95, 1.42, 25.94], [-2.86, 3.34, 25.11], [1.35, 4.48, 24.25], [-0.95, 5.28, 24.27], [-0.56, 2.54, 23.4], [4.48, 9.9, 22.56], [-2.45, 4.49, 22.56], [0.17, 4.87, 21.85], [-1.69, 2.96, 20.85], [0.6, 2.22, 20.8], [-2.08, 5.67, 20.01], [-1.77, 10.68, 30.82], [-3.98, 11.42, 30.81], [-3.64, 8.74, 30.26], [-6.35, 8.36, 29.26], [2.13, 2.96, 29.26], [-2.88, 11.05, 28.49], [-4.79, 9.12, 27.63], [-2.5, 8.36, 27.62], [2.52, 4.11, 26.8], [-3.26, 9.9, 25.94], [-4.04, 7.59, 25.94], [1.74, 1.8, 25.1], [-1.72, 10.68, 24.25], [3.66, 3.73, 24.24], [-3.66, 8.76, 23.41], [-6.34, 8.35, 22.48], [2.12, 2.96, 22.5], [-2.87, 11.08, 21.82], [-4.8, 9.13, 20.82], [-2.53, 8.35, 20.86], [2.47, 4.34, 20.1], [7.48, 7.6, 30.82], [5.28, 8.34, 30.81], [5.61, 5.65, 30.26], [2.91, 5.27, 29.26], [3.68, 7.58, 29.26], [6.38, 7.97, 28.49], [4.46, 6.04, 27.63], [-0.96, 12.99, 27.62], [4.06, 8.74, 26.8], [5.99, 6.81, 25.94], [-2.49, 12.21, 25.94], [3.29, 6.43, 25.12], [7.54, 7.58, 24.22], [5.22, 8.35, 24.26], [5.63, 5.65, 23.46], [2.86, 5.31, 22.57], [3.66, 7.61, 22.58], [6.34, 7.93, 21.78], [4.5, 6.06, 21.02], [-0.98, 12.95, 20.89], [3.96, 9.0, 19.98], [-3.31, 6.06, 30.82], [-5.52, 6.79, 30.81], [2.52, 11.82, 30.26], [-0.18, 11.44, 29.26], [0.59, 13.75, 29.26], [-4.42, 6.43, 28.49], [1.37, 12.21, 27.63], [3.67, 11.44, 27.62], [-6.73, 7.2, 26.8], [-4.81, 5.27, 25.94], [2.13, 10.67, 25.94], [0.22, 12.59, 25.12], [-3.27, 6.03, 24.26], [-5.57, 6.82, 24.23], [2.52, 11.85, 23.44], [-0.16, 11.42, 22.55], [0.62, 13.71, 22.52], [-4.38, 6.43, 21.83], [1.39, 12.08, 20.81], [3.69, 11.47, 20.99], [-6.67, 6.98, 20.06], [2.86, 9.14, 30.82], [0.65, 9.88, 30.81], [0.98, 7.2, 30.26], [-1.72, 6.81, 29.26], [-0.95, 9.12, 29.26], [1.75, 9.51, 28.49], [-0.17, 7.58, 27.63], [2.13, 6.82, 27.62], [-0.56, 10.28, 26.8], [1.36, 8.36, 25.94], [0.59, 6.04, 25.94], [-1.35, 7.97, 25.11], [2.92, 9.15, 24.28], [0.58, 9.89, 24.26], [0.98, 7.17, 23.44], [-1.76, 6.82, 22.56], [-0.99, 9.12, 22.56], [1.75, 9.51, 21.94], [-0.19, 7.53, 20.98], [2.15, 6.94, 20.83], [-0.51, 10.03, 20.03]], "relaxed_positions_A": [[-1.93, 5.79, 7.58], [-1.93, 7.71, 8.56], [-0.0, 5.79, 8.55], [-0.0, 7.71, 9.78], [-1.93, 5.78, 11.84], [-0.01, 7.7, 13.96], [-0.01, 5.77, 15.12], [-1.92, 7.71, 15.15], [-1.94, 5.78, 16.21], [3.46, 11.54, 18.42], [-1.93, 9.64, 7.58], [-1.93, 11.57, 8.56], [-0.0, 9.64, 8.55], [-0.0, 11.57, 9.78], [-1.93, 9.64, 11.84], [-0.0, 11.56, 13.92], [0.01, 9.64, 15.09], [-1.93, 11.55, 15.09], [-1.88, 9.64, 16.18], [-4.07, 7.44, 18.61], [1.92, 1.93, 7.58], [1.93, 3.86, 8.56], [-3.86, 9.64, 8.55], [3.85, 3.86, 9.78], [1.93, 1.93, 11.84], [-3.87, 11.53, 13.97], [-3.86, 9.64, 15.2], [1.94, 3.83, 15.18], [1.93, 1.93, 16.29], [-0.94, 0.95, 18.89], [1.92, 5.79, 7.58], [1.93, 7.71, 8.56], [3.85, 5.79, 8.55], [3.85, 7.71, 9.78], [1.93, 5.78, 11.84], [3.84, 7.73, 13.93], [3.85, 5.78, 15.03], [1.93, 7.72, 15.09], [1.93, 5.8, 16.14], [-0.03, 3.93, 18.57], [1.92, 9.64, 7.58], [1.93, 11.57, 8.56], [3.85, 9.64, 8.55], [3.85, 11.57, 9.78], [1.93, 9.64, 11.84], [-3.87, 3.88, 13.95], [3.82, 9.65, 15.1], [1.91, 11.57, 15.06], [1.91, 9.65, 16.17], [0.41, 7.61, 18.46], [-5.79, 5.79, 7.58], [-5.78, 7.71, 8.56], [-3.86, 5.79, 8.55], [-3.86, 7.71, 9.78], [1.93, 13.49, 11.84], [-3.86, 7.74, 14.01], [-3.85, 5.8, 15.11], [-5.8, 7.76, 15.17], [1.91, 13.48, 16.12], [-0.02, 12.37, 18.41], [5.78, 5.79, 7.58], [5.78, 7.71, 8.56], [-0.0, 13.5, 8.55], [7.71, 7.71, 9.78], [5.78, 5.78, 11.84], [0.01, 0.06, 13.96], [0.01, 13.53, 15.01], [5.77, 7.76, 15.09], [5.79, 5.8, 16.04], [-3.23, 10.4, 18.9], [-1.93, 1.93, 7.58], [-1.93, 3.86, 8.56], [-0.0, 1.93, 8.55], [-0.0, 3.86, 9.78], [5.78, 9.64, 11.84], [0.01, 3.85, 14.0], [0.0, 1.95, 15.18], [-1.94, 3.88, 15.11], [5.73, 9.68, 16.15], [3.91, 6.46, 18.54], [1.32, 4.51, 30.82], [-0.89, 5.25, 30.81], [-0.55, 2.56, 30.26], [4.45, 9.89, 29.27], [-2.49, 4.49, 29.27], [0.21, 4.88, 28.49], [-1.7, 2.95, 27.63], [0.59, 2.18, 27.63], [-2.1, 5.65, 26.8], [-0.17, 3.72, 25.95], [-0.95, 1.41, 25.94], [-2.86, 3.34, 25.1], [1.36, 4.47, 24.25], [-0.95, 5.26, 24.27], [-0.57, 2.51, 23.4], [4.48, 9.9, 22.54], [-2.46, 4.49, 22.54], [0.13, 4.84, 21.85], [-1.68, 2.96, 20.82], [0.6, 2.21, 20.81], [-2.05, 5.68, 19.97], [-1.76, 10.68, 30.82], [-3.97, 11.41, 30.81], [-3.64, 8.73, 30.26], [-6.34, 8.35, 29.27], [2.14, 2.95, 29.27], [-2.87, 11.05, 28.49], [-4.79, 9.12, 27.63], [-2.49, 8.35, 27.63], [2.53, 4.11, 26.8], [-3.26, 9.89, 25.95], [-4.03, 7.58, 25.94], [1.75, 1.8, 25.1], [-1.72, 10.67, 24.26], [3.67, 3.73, 24.24], [-3.65, 8.77, 23.41], [-6.34, 8.36, 22.49], [2.13, 2.94, 22.51], [-2.84, 11.08, 21.82], [-4.79, 9.11, 20.82], [-2.52, 8.35, 20.85], [2.47, 4.34, 20.13], [7.49, 7.59, 30.82], [5.28, 8.33, 30.81], [5.61, 5.65, 30.26], [2.91, 5.26, 29.27], [3.68, 7.58, 29.27], [6.38, 7.96, 28.49], [4.46, 6.03, 27.63], [-0.95, 12.98, 27.63], [4.07, 8.73, 26.8], [5.99, 6.81, 25.95], [-2.49, 12.21, 25.94], [3.3, 6.42, 25.11], [7.55, 7.57, 24.23], [5.23, 8.35, 24.26], [5.64, 5.65, 23.45], [2.88, 5.31, 22.56], [3.67, 7.6, 22.57], [6.34, 7.92, 21.78], [4.5, 6.05, 20.98], [-0.97, 12.94, 20.86], [3.94, 9.0, 19.99], [-3.3, 6.05, 30.82], [-5.51, 6.79, 30.81], [2.53, 11.82, 30.26], [-0.17, 11.43, 29.27], [0.6, 13.74, 29.27], [-4.41, 6.42, 28.49], [1.38, 12.2, 27.63], [3.67, 11.44, 27.63], [-6.73, 7.19, 26.8], [-4.8, 5.27, 25.95], [2.14, 10.66, 25.94], [0.22, 12.59, 25.12], [-3.26, 6.03, 24.26], [-5.57, 6.82, 24.23], [2.53, 11.87, 23.42], [-0.17, 11.41, 22.54], [0.62, 13.7, 22.52], [-4.32, 6.45, 21.82], [1.4, 12.05, 20.81], [3.68, 11.49, 20.95], [-6.65, 6.95, 20.09], [2.86, 9.14, 30.82], [0.65, 9.87, 30.81], [0.99, 7.19, 30.26], [-1.72, 6.81, 29.27], [-0.94, 9.12, 29.27], [1.76, 9.51, 28.49], [-0.16, 7.58, 27.63], [2.13, 6.81, 27.63], [-0.56, 10.28, 26.8], [1.37, 8.35, 25.95], [0.6, 6.04, 25.94], [-1.34, 7.96, 25.11], [2.94, 9.14, 24.28], [0.57, 9.88, 24.28], [0.97, 7.14, 23.43], [-1.74, 6.81, 22.56], [-0.97, 9.1, 22.55], [1.77, 9.49, 21.99], [-0.16, 7.5, 20.96], [2.12, 6.95, 20.81], [-0.46, 10.03, 20.05]], "largest_force_eV_per_A": 0.031}, "notes_on_the_results": {"known_limit": "Where a line on other endings gives only their values, their warnings weren't printed. Such an ending may have a field, charge in its bands, next to no gap or rearranged atoms, as about half of those in a test of junctions did. ", "warnings": ["The interface has rearranged, moving an atom of Bi in Y₂BiO₂ by 1.4 Å. The work includes that, and another search could end elsewhere."]}, "run_times": ["structure search with the learned potential PET-MAD and D3 (185 atoms): 293 s on 16 vCPUs (AMD EPYC).", "r²SCAN+rVV10 relaxation of a slab in our DFT code, 7 runs (80 to 185 atoms): 91 to 696 s each on 16 vCPUs (AMD EPYC).", "r²SCAN+rVV10 single point of a slab in our DFT code, 3 runs (185 atoms): 408 to 697 s each on 60 vCPUs (AMD EPYC).", "r²SCAN+rVV10 single point of a slab in our DFT code, 4 runs (80 to 105 atoms): 79 to 239 s each on 16 vCPUs (AMD EPYC, Intel Xeon)."]}